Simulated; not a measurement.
{"formula": "Cs2AmNb2O7", "space_group": "Cmcm", "property": "orbital make-up of the electronic states", "method": {"name": "r²SCAN, with Löwdin's projections of the states", "program": "our DFT code", "known_error": "In our tests on 61 crystals, our DFT code and VASP agreed within 0.05 eV on a centre and 1 point on a share nine times in ten, but another choice of orbitals often changes a share by 10 to 60% of itself, and typically moves a centre by 0.1 eV, or by 0.3 for an early metal's d and 0.7 for a metal's p."}, "notes": ["Our DFT code projects the states on free atoms' orbitals, made orthogonal by Löwdin's method, and our own script averages over energy, so counts and shares are approximate.", "A shell's centre is the mean energy of the middle 80% of its filled states, over all its element's atoms, and its marks are the means around their 10% and 90% points. Its count includes its share of the bonds, so a formally empty shell has one too.", "What a shell has below the lowest energy that is counted, as in the 2s bands of N, O and F, is left out, so its count can be short.", "Energies are from the Fermi level, and states are counted down to −12 eV, or −17 for Cs 5p. A shell may have gaps between its marks, so its centre is a mean and needn't be a level. Weight in a distant band can pull a mark far out, and the centre too.", "In reality the 5f states of Am are much changed by spin–orbit coupling and by correlation, which are left out, so their figures are only a rough guide.", "Densities of states are of both spins, and are converged to about 5%, except beside narrow peaks and in dips. Those at the Fermi level are averaged over about 0.1 eV, so beside a steep edge they take in its tail.", "The empty d shell of Cs isn't projected on, though those of Ca, Sr and Ba are. So the other atoms' figures take in part of that weight, and can read up to about a fifth higher than they would beside one of those three.", "The rest of the states lies in shells that aren't named, such as most elements' outer s, or in no orbital, as between the atoms. Most metals' empty p shells aren't projected on, so their neighbours' counts and shares take in part of that weight.", "The d shell of Am is wide enough to take in part of the neighbours' states, so its weight in the filled states and at the Fermi level can be too high.", "These states are calculated without spin–orbit coupling, which would split Cs 5p.", "The remaining notes are on the crystal's structure and ground state.", "Nearly all the compounds of Am from which the hull is built are copies of like elements' compounds, so a missing competing phase is likelier than usual.", "A partly filled 5f shell has several states in r²SCAN, and a calculation can end in one that is up to 0.1 eV per atom above the lowest, with another gap and another ranking of the magnetic orders. In our tests against measurement, r²SCAN bound trivalent americium too weakly, by about 0.8 eV for each Am atom, and tetravalent by 0.4. So it can make americium divalent where it really isn't.", "The ground state's moments on americium are the spins alone, without the orbital moments that spin–orbit coupling brings. In trivalent americium, the usual kind, the orbital moment cancels the spin, so americium may really have no moment.", "r²SCAN puts the filled 5f levels of americium too high and the empty ones too low, which can close a gap.", "Without a U, r²SCAN can turn an insulating oxide or halide with moments into a metal.", "r²SCAN can give a metal moments that are too large, or that the real one lacks, and can choose the wrong order."], "caution": "The crystal's structure or ground state is in some doubt; see the notes after the results.", "structure": {"cell": {"a": 23.989, "b": 5.701, "c": 5.689}, "sites": [["Cs", "8g", 0.1905, 0.23, 0.25], ["Am", "4c", 0, 0.2414, 0.25], ["Nb", "8g", 0.0864, 0.7484, 0.25], ["O", "4c", 0, 0.8055, 0.25], ["O", "8e", 0.085, 0, 0], ["O", "8e", 0.4305, 0, 0], ["O", "8g", 0.1629, 0.7178, 0.25]], "relaxed_in": "r²SCAN", "starting_structure": "a guess, made by putting other elements into another crystal's structure, with its cell estimated from like compounds, by learned potentials and a fit to DFT's volumes"}, "values": {"filled_shells": {"Cs 5p": {"electrons_per_atom": 5.9, "centre_eV": -10.11, "lower_mark_eV": -10.8, "upper_mark_eV": -8.9}, "Am 6d": {"electrons_per_atom": 0.9, "centre_eV": -5.56, "lower_mark_eV": -7.2, "upper_mark_eV": -3.6}, "Am 5f": {"electrons_per_atom": 6.6, "centre_eV": -0.41, "lower_mark_eV": -1.2, "upper_mark_eV": -0.2}, "Nb 4d": {"electrons_per_atom": 2.6, "centre_eV": -6.22, "lower_mark_eV": -7.7, "upper_mark_eV": -3.1}, "O 2p": {"electrons_per_atom": 4.9, "centre_eV": -5.01, "lower_mark_eV": -7.2, "upper_mark_eV": -3.5}}, "states_at_the_fermi_level_per_eV_per_atom": 0.25, "mean_states_per_eV_per_atom_in_ranges_from_the_fermi_level": {"−1.5 to 0 eV": 0.39, "−0.3 to 0 eV": 0.64, "0 to 0.3 eV": 0.15, "0 to 1.5 eV": 0.25}, "shares_at_the_fermi_level_percent": {"Am 5f": 75, "Nb 4d": 17, "O 2p": 5, "Am 6d": 1, "the rest": 1}, "states_at_the_fermi_level_per_eV_per_atom_of_its_element": {"Am 6d": 0.038, "Am 5f": 2.3, "Nb 4d": 0.26, "O 2p": 0.024}}, "ground_state": {"method": "r²SCAN", "program": "our DFT code", "energy_above_hull_meV_per_atom": 0, "magnetic_order": "antiferromagnetic"}, "notes_on_the_results": {"notes": ["Within 1.5 eV of the Fermi level the density of states, per eV and atom and averaged over about 0.1 eV, is highest (1.21) at −0.35 eV. It stays above half of that from −0.47 to −0.12 eV. Unaveraged, it is under 0.002, as in a gap or a very light band, from about −3.13 to −0.98 eV.", "The remaining notes are on the crystal's structure and ground state.", "Spin–orbit coupling takes the ground state's density of states at the Fermi level from 0.25 to 0.50 per eV per atom. So large a change may come from a sharp peak, and is then unreliable."]}, "run_times": {"this_property": ["Our DFT code, r²SCAN single point with density of states (24 atoms, 294 k-points, 12×12×12 k-mesh for the density of states, spin-polarised): 21 min on 16 vCPUs (Intel Xeon)."]}}